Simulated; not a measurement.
{"series": "infrared bands: recombinative desorption, as the reaction changes (crystal: Si; face: (111)-2×2 with adatoms; cover of the other sites: none; site: an adatom and the nearest rest atom; site's atoms: Si and Ge)", "what_changes": "the reaction", "about": "These values are gathered from the members' own records, and the series may have further members that aren't given here. A pair of members is compared in the methods that have both. The methods disagree on it if two put it in opposite orders, each by more than any stated margin, and it's otherwise too close to tell if one is within that margin. Signs are counted likewise. A percentage is null where the mean size is within the margin. Agreement between methods doesn't show that they're right.", "quantities": [{"quantity": "the harmonic wavenumber of the mean A–H stretch of AH, before the step, in cm⁻¹", "methods_and_checks": ["Plane-wave PAW DFT on slabs in VASP 6.6.1, with each method's force constants at its own minimum, for the atoms around the named group alone. In the quantity's name, M stands for an added group's central atom, A for one of the face's own atoms other than C, N, O or a chalcogen, and Hal for a halogen. A mean is over r²SCAN+rVV10's modes of that motion, by our code's assignment, whatever their phase or intensity, so neither it nor a highest mode need be where a member's band peaks. The other methods' modes are matched to those. Anharmonicity, which these values lack, lowers a stretch of H by about 4%, or more if it's hydrogen-bonded. Against 31 measured bands of groups on semiconductors, r²SCAN+rVV10's wavenumbers (with anharmonicity for stretches of H, and otherwise harmonic) are a median 0.6% off, or 12 cm⁻¹, with 12 too high. 30 are within 6%, and the worst is 7% off. Of 23 differences of 20 cm⁻¹ or more between like bands, 23 have the right sign, and their median error is 30%. That passed our marks, which were a median of 2.5%, nine in ten within 6%, four signs in five, and differences to 50%."], "members": [{"member": "Cl* + H* → HCl(g), at an adatom and the nearest rest atom (Si–Cl and Ge–H)", "note": "Here it's the mean Ge–H stretch of GeH on three Si.", "r²SCAN+rVV10": 2072.0, "rev-vdW-DF2": 1984.0, "PBEsol": 2015.0}, {"member": "H* + H* → H₂(g), at an adatom and the nearest rest atom (Si–H and Ge–H)", "note": "Here it mixes the Ge–H stretch of GeH on three Si (50%) and the Si–H stretch of SiH on four Si (50%).", "r²SCAN+rVV10": 2096.0, "rev-vdW-DF2": 2011.0, "PBEsol": 2031.0}], "agreement": {"margin": 10.0, "all methods": {"on_each_member's_sign": {"agree": 2, "disagree": 0}, "on_each_pair's_order": {"agree": 1, "disagree": 0}}, "rev-vdW-DF2 against r²SCAN+rVV10": {"on_each_member's_sign": {"agree": 2, "disagree": 0}, "on_each_pair's_order": {"agree": 1, "disagree": 0}, "mean_difference": -86.5, "mean_absolute_difference_as_percent_of_the_mean_size": 4.2, "mean_absolute_difference_in_changes_between_members_as_percent_of_their_mean_size": 12.5}, "PBEsol against r²SCAN+rVV10": {"on_each_member's_sign": {"agree": 2, "disagree": 0}, "on_each_pair's_order": {"agree": 1, "disagree": 0}, "mean_difference": -61.0, "mean_absolute_difference_as_percent_of_the_mean_size": 2.9, "mean_absolute_difference_in_changes_between_members_as_percent_of_their_mean_size": 33.3}}}]}